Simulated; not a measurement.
{"formula": "MgZrPd6", "space_group": "P4/mmm", "property": "electric field gradients and quadrupole couplings", "method": {"name": "r²SCAN", "program": "our DFT code", "known_error": "In our tests on 74 crystals, 83 quadrupole couplings of various elements lay typically 10% from the measured ones, and within 25% four times in five, though small ones can be far off."}, "notes": ["The gradients are for atoms at rest. Vzz is the tensor's principal value of largest size. A coupling is the size of eQVzz/h, for the isotope's tabulated quadrupole moment Q (Stone, IAEA, INDC(NDS)-0833, 2021). A site's number counts its element's sites in the structure's order."], "caution": "Some of these results are doubtful; see the notes after them.", "values": {"sites": {"Mg": {"Vzz_1e21_V_per_m2": 0.1, "asymmetry": 0.0, "Vzz_axis": "along c", "isotope": "25Mg", "quadrupole_coupling_size_MHz": 0.479, "highest_NQR_line_MHz": 0.144}, "Zr": {"Vzz_1e21_V_per_m2": -0.61, "asymmetry": 0.0, "isotope": "91Zr", "quadrupole_coupling_size_MHz": 2.58, "highest_NQR_line_MHz": 0.775}, "Pd1": {"Vzz_1e21_V_per_m2": -3.16, "asymmetry": 0.0, "isotope": "105Pd", "quadrupole_coupling_size_MHz": 50.4, "highest_NQR_line_MHz": 15.1}, "Pd2": {"Vzz_1e21_V_per_m2": -10.7, "asymmetry": 0.0, "isotope": "105Pd", "quadrupole_coupling_size_MHz": 170, "highest_NQR_line_MHz": 51.0}, "Pd3": {"Vzz_1e21_V_per_m2": -6.84, "asymmetry": 0.02, "isotope": "105Pd", "quadrupole_coupling_size_MHz": 109, "highest_NQR_line_MHz": 32.7}}}, "structure": {"cell": {"a": 3.981, "c": 7.883}, "sites": [["Mg", "1a", 0, 0, 0], ["Zr", "1b", 0, 0, 0.5], ["Pd", "1c", 0.5, 0.5, 0], ["Pd", "1d", 0.5, 0.5, 0.5], ["Pd", "4i", 0, 0.5, 0.2494]], "relaxed_in": "r²SCAN", "starting_structure": "a calculated one from the Alexandria database"}, "ground_state": {"method": "r²SCAN", "program": "our DFT code", "energy_above_hull_meV_per_atom": 0, "magnetic_order": "none"}, "notes_on_the_results": {"notes": ["The gradient at Pd1, Pd2 and Pd3 is what is left of large parts that cancel. In our repeats of gradients over 0.3 × 10²¹ V/m² that passed our other checks, our DFT code's and VASP's sizes differed by over a quarter at 3 of 36 sites of Pd and 12 of 55 of Pt.", "At Zr, Pd1, Pd2 and Pd3, a coarser mesh of k-points may change the gradient by up to a quarter, or by 0.04 × 10²¹ V/m² where it is small."]}, "run_times": {"this_property": ["Our DFT code, r²SCAN single point with electric field gradients (8 atoms, 3,150 k-points): 15 s on 16 vCPUs (AMD EPYC).", "Our DFT code, r²SCAN single point with electric field gradients (8 atoms, 1,536 k-points): 30 s on 4 vCPUs (AMD EPYC).", "Together these used 6.0 vCPU-minutes."]}}